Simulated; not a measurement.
{"formula": "CdSe", "space_group": "P6_3mc", "property": "dielectric response", "method": {"name": "r²SCAN perturbation theory for the field, and r²SCAN+rVV10 finite displacements for the vibrations, at 0 K", "program": "dft", "known_error": "In our tests against measurements, in r²SCAN, electronic permittivities of main-group and closed-shell compounds were typically 4% too high (65 crystals), and static ones under 20 were 4% off (85, mostly measured at room temperature)."}, "notes": ["In our tests on crystals that have gaps under 1.5 eV and no Pb or Bi, the electronic permittivity was up to 40% off.", "The indices and the reflectance, at normal incidence, hold well below the gap and above the vibrations, and the polarisability is by Clausius and Mossotti's relation. A single permittivity is a mean over directions, and the single index and the reflectance follow from the mean electronic permittivity. The principal indices are listed lowest first, and the birefringence is their spread.", "Tensors have x along a and y in the plane of a and b, and a Born tensor is that of the atom at its site's listed position, with a row for each direction of the field.", "The listed frequencies are harmonic, at Γ and transverse, with each degenerate set given once. Stability away from Γ wasn't calculated.", "The static permittivity is for a cell that keeps its shape, so it leaves out any part from a piezoelectric strain."], "caution": "The crystal's structure or ground state is in some doubt; see the notes after the results.", "values": {"static_permittivity": 9.59, "electronic_permittivity": 6.36, "ionic_permittivity": 3.23, "refractive_index": 2.52, "principal_refractive_indices": [2.517, 2.517, 2.533], "birefringence": 0.017, "reflectance_below_the_gap": 0.187, "electronic_polarisability_Å3_per_formula_unit": 8.7, "static_permittivity_tensor": [[9.41, 0, 0], [0, 9.41, 0], [0, 0, 9.94]], "electronic_permittivity_tensor": [[6.33, 0, 0], [0, 6.33, 0], [0, 0, 6.42]], "born_charges_e": [{"site": "Cd", "mean": 2.21, "tensor": [[2.18, 0, 0], [0, 2.18, 0], [0, 0, 2.27]]}, {"site": "Se", "mean": -2.21, "tensor": [[-2.18, 0, 0], [0, -2.18, 0], [0, 0, -2.27]]}], "infrared_active_frequencies_cm-1": [165, 169], "permittivity_that_each_adds": [1.17, 2.05], "other_optical_frequencies_cm-1": [32, 123, 173, 188], "highest_polar_longitudinal_frequency_cm-1": 207}, "measured": ["The measured static permittivity is 10.16, along c (quoted by Planelles et al., arXiv:1611.00973, 2016).", "The measured static permittivity is 9.29, in the basal plane (quoted by Planelles et al., arXiv:1611.00973, 2016).", "The measured electronic permittivity is 6, along c (quoted by Mohr and Thomsen, arXiv:0802.3975, 2008).", "The measured refractive index is 2.469, for light of 4,000 nm polarised along c, by minimum deviation in a prism, on a single crystal (Bond, Journal of Applied Physics, 1965).", "The measured refractive index is 2.449, for light of 4,000 nm polarised in the basal plane, by minimum deviation in a prism, on a single crystal (Bond, Journal of Applied Physics, 1965).", "A static permittivity can change greatly with temperature where a phonon is soft.", "An index that is measured with visible or near-infrared light lies above its long-wavelength limit, and the more so the nearer the light is to the gap.", "Measured: electronic permittivity 5.8 (optical dielectric constant).", "Measured: electronic permittivity 6.35 (wurtzite).", "Measured: electronic permittivity 6.2.", "Measured: refractive index 2.57 (wurtzite, single crystal).", "Measured: refractive index 2.5 (300 K).", "Measured: size of the birefringence 0.019 (single crystal, positive (ne > no)).", "Measured: size of the birefringence 0.019 (wurtzite, single crystal).", "Measured: size of the birefringence 0.019 (single crystal, positive uniaxial).", "Measured: static permittivity 10.6 (hexagonal, 298 K).", "Measured: static permittivity 9.7 (low frequency).", "Measured: static permittivity 10.2 (hexagonal).", "Measured: zone-centre LO phonon 210 cm⁻¹ (hexagonal, 298 K).", "Measured: zone-centre LO phonon 210 cm⁻¹ (bulk, Raman).", "Measured: zone-centre LO phonon 213.9 cm⁻¹ (wurtzite, E1, Raman)."], "structure": {"cell": {"a": 4.317, "c": 7.041}, "sites": [["Cd", "2b", "1/3", "2/3", 0], ["Se", "2b", "1/3", "2/3", 0.3759]], "relaxed_in": "r²SCAN+rVV10", "starting_structure": "a measured one from the Crystallography Open Database"}, "ground_state": {"method": "r²SCAN+rVV10", "program": "dft", "energy_above_hull_meV_per_atom": 0, "magnetic_order": "none"}, "notes_on_the_results": {"notes": ["Of the 3.23 that the ions add to the mean permittivity, 2.05 comes from the vibration at 169 cm⁻¹ (kinetic energy 59% Se and 41% Cd) and 1.17 from that at 165 cm⁻¹ (59% Se and 41% Cd). The polar vibrations' mean frequency, weighted by what each adds and taken over inverse squares, is 168 cm⁻¹.", "The lowest optical vibration's kinetic energy is 65% Cd and 35% Se, and the highest one's 85% Se and 15% Cd.", "The remaining notes are on the crystal's structure and ground state.", "At its size, the gap in r²SCAN+rVV10 is typically 20 to 40% too narrow, by our tests, and can be under half the real one."]}, "run_times": {"this_property": ["r²SCAN+rVV10 finite-difference Γ-point phonons with their ground state (4 atoms, 245 k-points): 2.6 min on 16 vCPUs (Intel Xeon).", "r²SCAN DFPT permittivity and Born charges with their ground state (4 atoms, 245 k-points, 1,568-point k-mesh for the field's response in a reduced basis): 3.5 min on 4 vCPUs (Intel Xeon).", "Together these used 55 vCPU-minutes."]}}